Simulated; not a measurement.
{"material": "amorphous Fe₆₈B₁₇Ti₁₅", "nominal_atomic_percent": {"B": 17.0, "Fe": 68.0, "Ti": 15.0}, "how_its_cells_were_made": "The learned potential PET-OMat-S 1.0 cooled 4 melts of about 100 atoms (starting temperature 2600 to 2800 K) at 70 to 78 K/ps, with its pressure corrected to DFT's, to 45% of their starting temperature, and then to 300 K in a few ps. VASP, in r²SCAN at one k-point, with collinear spin from a ferromagnetic start, then relaxed each glass's atoms and volume at 0 K. So fast a quench leaves more disorder than a real glass has, and the composition may really crystallise or unmix.", "cell": "Number 4 of 4. One cell's values scatter about the glass's.", "atoms_in_the_cell": {"B": 18, "Fe": 70, "Ti": 15}, "structure": {"method": "A learned potential's quench, relaxed in r²SCAN by VASP.", "cubic_cell_side_angstrom": 10.515, "positions_angstrom": {"B": [[2.67, 9.1, 0.06], [5.02, 10.29, 5.36], [8.17, 5.62, 5.61], [1.17, 3.41, 9.11], [9.31, 0.43, 8.73], [6.76, 5.66, 2.18], [9.14, 9.44, 9.47], [8.48, 5.14, 2.13], [4.24, 7.56, 8.38], [4.51, 1.83, 8.74], [0.88, 3.95, 1.74], [0.34, 6.91, 10.13], [1.05, 7.14, 3.17], [7.67, 2.89, 9.81], [1.25, 8.81, 6.15], [7.51, 2.49, 6.14], [10.35, 2.06, 1.33], [2.61, 3.66, 1.56]], "Fe": [[4.16, 0.86, 6.9], [5.19, 8.94, 7.02], [10.45, 6.03, 1.55], [5.77, 8.33, 2.21], [7.27, 8.77, 10.44], [6.5, 2.09, 7.94], [5.72, 10.5, 3.47], [9.81, 8.25, 3.29], [7.21, 3.98, 1.02], [2.75, 2.75, 5.72], [2.62, 2.24, 8.04], [0.44, 3.09, 7.13], [0.08, 1.92, 4.96], [9.76, 10.17, 5.35], [3.77, 3.46, 3.48], [3.77, 1.81, 1.62], [5.99, 2.1, 2.51], [9.05, 3.64, 5.46], [4.23, 5.73, 9.42], [3.49, 0.92, 4.24], [7.76, 9.97, 2.01], [7.16, 6.7, 4.14], [10.16, 5.42, 6.59], [2.1, 5.32, 2.86], [9.67, 3.96, 0.58], [4.64, 8.63, 10.13], [6.99, 7.4, 6.31], [0.75, 8.99, 9.74], [2.39, 7.23, 9.48], [7.99, 1.47, 4.2], [9.78, 0.28, 0.33], [6.37, 7.33, 8.78], [8.17, 1.89, 1.36], [4.6, 3.61, 7.52], [8.47, 3.57, 7.93], [3.22, 9.35, 5.36], [5.96, 6.54, 0.5], [1.52, 2.39, 0.31], [1.44, 0.11, 1.16], [5.18, 8.07, 4.75], [9.62, 3.35, 2.94], [10.41, 9.58, 7.55], [6.81, 0.39, 6.03], [9.58, 8.38, 0.75], [6.6, 4.4, 6.35], [4.93, 6.13, 3.09], [9.68, 2.34, 9.49], [7.98, 5.84, 7.71], [10.43, 5.12, 8.98], [0.87, 7.31, 7.68], [5.73, 2.25, 10.36], [5.53, 10.44, 8.88], [1.33, 6.8, 5.18], [9.12, 1.36, 6.93], [1.33, 8.05, 1.41], [1.54, 0.51, 6.21], [3.52, 3.38, 9.93], [7.65, 0.7, 9.83], [1.32, 9.46, 3.93], [5.66, 0.08, 0.91], [1.11, 4.24, 4.88], [3.09, 7.34, 6.63], [1.76, 5.09, 0.09], [6.29, 4.48, 9.16], [9.25, 7.56, 8.73], [7.65, 9.17, 4.37], [8.01, 7.37, 2.1], [3.07, 7.51, 3.63], [5.16, 6.09, 7.17], [3.45, 0.56, 10.1]], "Ti": [[3.51, 9.69, 2.25], [4.84, 4.33, 1.34], [9.43, 7.74, 5.91], [7.1, 4.11, 3.79], [2.78, 9.44, 8.1], [8.3, 5.98, 10.33], [3.56, 6.95, 1.16], [5.37, 2.33, 5.18], [0.97, 0.91, 8.85], [7.75, 9.52, 7.67], [1.58, 2.13, 3.06], [2.3, 4.98, 7.63], [9.9, 0.31, 2.86], [9.76, 5.74, 3.95], [3.9, 5.26, 5.17]]}}, "density": {"method": "The volume that VASP's r²SCAN gave after the learned potential's quench.", "known_error": "Against 31 measured amorphous metals it was 3% high on average, and its root-mean-square error in a change was 9%.", "g_per_cm3": 6.89}}